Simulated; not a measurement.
{"material": "amorphous SiO₂/largely crystalline HfO₂ with an oxide layer of Be, at 10.9×10¹⁴ cations/cm²", "family": "thinner and thicker dipole layers between amorphous silica and largely crystalline hafnia", "design": {"dopant": "Be", "codopant": null, "share": 50, "cations": 12}, "added_cations_1e14_per_cm2": {"Be": 10.88}, "method": "Learned potentials made this structure. NEP89 quenched the two films, and PET-MAD relaxed them, and then, with every mass set to 25 u, melted the middle of the stack at 5000 K, held it at 3200 K for 4.5 ps, cooled it to 1400 K in 9 ps and then to 100 K, and relaxed it. r²SCAN at 500 eV (PAW, Γ point, dipole correction) then relaxed it for up to 12 steps, towards 0.12 eV/Å. Atoms tagged 0 stayed where the potentials put them, and those tagged 2 moved as one body. The undoped stacks' and crystalline oxides' values were calculated beforehand in the DFT code, with the same PAW files. A threshold shift is the vacuum step of a blank, which is the same stack with a layer of HfO₂, less this stack's. The blank's layer has as many cations as this one. What HSE06 adds to the blank is taken from a blank with eight. No cell was tested for whether bonds still join the silica to the hafnia.", "check_against_measurements": "At this dose the method failed its check. With La, Al and Y, mean shifts from the blank were 0.37 V off, where predicting no shift gives 0.29, though the three came out in the measured order. From the stack with no layer, which wasn't the check's zero, they were 0.20 V off. The measured values were interpolated or scaled from other doses, and the other elements and quantities are unchecked at this one. No measured shift was compared for Be.", "limits": "There is no silicon channel, gate metal or fixed charge, and the layer was put at the interface by hand. The potentials have no explicit long-range electrostatics. PET-MAD's energies favour large dipoles more than r²SCAN's do, so it probably exaggerates differences between layers. The slab's free faces can set its gap. The melt's height is fixed by an assumed volume for each oxide, which the added thickness mostly repeats.", "note": "This is one small glass. Its step scatters from glass to glass by 0.6 to 1.2 V, depending on the layer, so only the mean of many is a prediction. A state's shares are as the DFT code divides it among the atoms, and another division would give other shares.", "zero_of_the_shifts": "The blank only adds HfO₂ to HfO₂, which should shift nothing, yet its vacuum step lies 0.41 ± 0.05 V from that of the stack with no layer, for an unknown cause. So the zero of these shifts is unsure by about that much, and those from the blank were mostly more negative than the measured ones. This layer's mean shift is negative from the blank and positive from the stack with no layer, so the calculation doesn't show which way it moves a threshold.", "threshold_shift_of_all_cells_V": {"mean": -0.054, "standard_error": 0.084, "cells": 128, "mean_from_the_stack_with_no_layer": 0.356}, "r2SCAN": {"vacuum_step_hafnia_less_silica_eV": -2.163, "slab_gap_eV": 4.21, "highest_filled_state_shares": {"O": 0.94, "Si": 0.02, "Hf": 0.01, "Be": 0.03}, "lowest_empty_state_shares": {"O": 0.39, "Si": 0.0, "Hf": 0.61, "Be": 0.0}, "threshold_shift_V": 0.218, "largest_force_left_eV_per_angstrom": 0.101, "dopants": {"Be": {"effective_coordination_number": 3.07, "oxygen_bond_angstrom": 1.572, "share_of_its_oxygens_on_Si": 0.28, "share_of_its_oxygens_on_Hf": 0.72}}, "Si_O_Si_bridges": 44, "oxygens_on_one_Si": 8, "O_O_bonds": 0}, "structure_from_the_learned_potentials": {"cell_angstrom": [10.5, 10.5, 28.0], "elements": "O O O O O Si Si O O O O O O O Si O O Si O O O Si Si Si Si O O Si O O O Si O Si O O O O O O O Si O O O Si O Si O O Si Si O O Si O Si O O Si Si O O O Si O Si O O Si O Si Hf Hf Hf Hf Hf O O O O Hf O O Hf O Hf Hf Hf O O O O Hf O Hf O O O O O O O O O O O O O O O Hf Hf O Hf O Hf O O O Hf O Hf O O O O Hf O Hf O Hf Hf Hf O O O O O O O O O Hf O Be Be O Be Be Be Be Be O O O Be O O Be O O O O Be O Be Be", "tags": "111011110011111000011110100010110000011011011000010000010010110001100001212121212122212122111222111222212211211212212212111122111111212212212211111111111111111111111111", "positions_angstrom": [[2.476, 8.252, 13.116], [2.162, 7.61, 10.481], [2.145, 4.654, 10.014], [6.349, 4.383, 5.733], [6.697, 9.063, 9.122], [1.623, 7.434, 12.027], [1.833, 4.491, 11.59], [5.428, 7.975, 11.212], [3.03, 7.819, 6.086], [0.044, 4.913, 8.464], [8.622, 9.598, 12.228], [8.212, 4.135, 11.875], [7.937, 7.162, 11.558], [6.652, 7.85, 17.781], [1.264, 0.406, 10.909], [4.617, 9.996, 6.254], [5.6, 1.878, 5.74], [1.66, 4.864, 8.52], [2.139, 3.711, 7.488], [0.013, 7.681, 12.112], [5.965, 5.337, 11.561], [6.619, 3.843, 11.533], [2.434, 8.791, 9.402], [7.954, 4.515, 5.998], [6.468, 6.744, 10.96], [3.749, 8.804, 8.435], [10.024, 2.492, 7.419], [2.183, 3.877, 5.867], [6.486, 3.13, 10.028], [4.959, 3.397, 7.813], [9.191, 1.748, 12.129], [9.446, 3.195, 11.423], [3.728, 3.622, 5.437], [8.817, 10.15, 6.134], [9.662, 0.844, 5.402], [1.021, 2.878, 5.272], [1.15, 9.013, 8.432], [6.048, 2.961, 12.713], [6.556, 6.478, 9.342], [2.187, 6.271, 7.925], [1.816, 1.91, 10.928], [3.333, 2.163, 11.469], [5.723, 0.973, 8.212], [9.44, 8.485, 9.884], [2.57, 10.101, 10.329], [6.803, 7.678, 8.285], [1.872, 5.429, 5.458], [10.202, 9.527, 8.916], [5.679, 7.827, 7.116], [3.729, 1.159, 12.673], [5.149, 3.364, 6.185], [10.038, 2.383, 5.792], [9.385, 9.998, 7.635], [8.171, 4.303, 7.613], [5.798, 0.552, 6.63], [4.238, 2.053, 10.132], [9.48, 3.697, 8.361], [8.848, 3.365, 5.252], [0.04, 0.312, 9.854], [4.233, 8.568, 6.921], [9.139, 8.243, 11.467], [9.332, 3.056, 9.821], [7.244, 10.468, 6.251], [8.555, 5.945, 5.481], [9.135, 7.288, 6.2], [0.338, 3.888, 11.876], [5.391, 2.395, 9.042], [8.223, 7.359, 7.559], [0.26, 7.228, 6.378], [1.817, 6.752, 6.414], [8.934, 8.699, 5.399], [8.667, 0.503, 13.03], [0.887, 1.302, 22.312], [4.843, 4.734, 18.523], [3.481, 3.052, 21.227], [0.058, 8.249, 18.672], [8.73, 6.552, 21.204], [3.698, 3.044, 19.189], [2.365, 4.801, 20.932], [4.186, 6.581, 18.974], [7.61, 4.803, 20.919], [3.093, 1.922, 14.986], [4.852, 3.056, 22.701], [7.294, 10.046, 22.737], [6.146, 1.3, 22.323], [8.971, 10.108, 19.067], [3.482, 6.554, 21.224], [7.745, 3.16, 17.216], [8.728, 10.052, 21.203], [2.038, 3.05, 22.748], [6.617, 5.067, 17.588], [1.094, 3.078, 18.429], [2.936, 6.714, 15.551], [6.147, 4.802, 22.321], [10.096, 3.052, 22.679], [0.891, 4.799, 22.314], [2.588, 10.344, 15.156], [6.077, 10.292, 18.435], [3.333, 4.456, 17.263], [4.891, 1.308, 20.742], [4.892, 8.302, 20.74], [7.295, 6.552, 22.735], [2.037, 6.552, 22.741], [3.584, 10.073, 19.054], [7.611, 8.301, 20.916], [10.138, 1.305, 20.722], [7.264, 9.531, 15.585], [8.873, 2.856, 19.037], [10.139, 8.306, 20.724], [7.458, 3.274, 15.168], [3.984, 8.928, 16.812], [6.148, 8.299, 22.319], [8.08, 6.461, 17.18], [7.295, 3.053, 22.737], [0.89, 8.303, 22.312], [1.159, 6.607, 19.034], [3.48, 10.055, 21.224], [4.851, 10.055, 22.696], [9.176, 8.236, 17.158], [2.036, 10.053, 22.745], [2.24, 10.142, 17.261], [9.065, 6.478, 19.027], [4.754, 1.29, 18.645], [0.907, 5.631, 16.558], [10.097, 6.553, 22.678], [4.851, 6.554, 22.7], [1.307, 1.944, 14.007], [4.892, 8.433, 18.514], [9.715, 0.454, 14.327], [3.523, 8.595, 14.725], [3.239, 1.626, 17.145], [0.2, 4.942, 18.676], [8.728, 3.053, 21.204], [10.215, 1.304, 18.57], [2.363, 1.304, 20.929], [10.139, 4.8, 20.726], [0.566, 0.845, 16.702], [2.366, 8.306, 20.931], [4.889, 4.807, 20.741], [0.986, 10.117, 18.881], [10.095, 10.058, 22.678], [7.61, 1.301, 20.926], [9.252, 4.602, 17.249], [7.725, 9.677, 17.409], [8.596, 5.849, 15.323], [5.684, 8.956, 10.16], [6.44, 2.411, 14.116], [1.872, 5.877, 12.383], [10.084, 5.118, 15.826], [0.658, 0.646, 13.607], [0.916, 3.364, 14.46], [2.624, 3.113, 17.936], [2.562, 5.098, 15.97], [0.831, 10.384, 12.343], [2.314, 3.812, 15.08], [6.006, 2.703, 18.061], [1.687, 6.982, 16.42], [5.103, 9.642, 13.963], [5.066, 1.726, 14.73], [9.794, 0.87, 15.825], [8.648, 1.224, 16.926], [10.059, 3.972, 14.756], [1.337, 8.36, 16.984], [7.163, 0.758, 13.613], [6.548, 10.011, 14.411], [3.106, 3.636, 12.136], [4.893, 0.663, 13.519], [8.53, 4.357, 14.692]]}, "structure_after_r2SCAN": {"cell_angstrom": [10.5, 10.5, 28.0], "elements": "O O O O O Si Si O O O O O O O Si O O Si O O O Si Si Si Si O O Si O O O Si O Si O O O O O O O Si O O O Si O Si O O Si Si O O Si O Si O O Si Si O O O Si O Si O O Si O Si Hf Hf Hf Hf Hf O O O O Hf O O Hf O Hf Hf Hf O O O O Hf O Hf O O O O O O O O O O O O O O O Hf Hf O Hf O Hf O O O Hf O Hf O O O O Hf O Hf O Hf Hf Hf O O O O O O O O O Hf O Be Be O Be Be Be Be Be O O O Be O O Be O O O O Be O Be Be", "tags": "111011110011111000011110100010110000011011011000010000010010110001100001212121212122212122111222111222212211211212212212111122111111212212212211111111111111111111111111", "positions_angstrom": [[2.442, 8.208, 12.995], [2.113, 7.55, 10.418], [2.154, 4.606, 10.002], [6.349, 4.383, 5.733], [6.701, 9.044, 9.148], [1.571, 7.364, 11.952], [1.816, 4.433, 11.567], [5.419, 7.921, 11.209], [3.03, 7.819, 6.086], [0.044, 4.913, 8.464], [8.562, 9.517, 12.139], [8.181, 4.045, 11.967], [7.929, 7.074, 11.494], [6.604, 7.773, 17.57], [1.272, 0.363, 10.88], [4.617, 9.996, 6.254], [5.6, 1.878, 5.74], [1.66, 4.864, 8.52], [2.139, 3.711, 7.488], [-0.034, 7.591, 12.085], [5.952, 5.288, 11.541], [6.592, 3.795, 11.514], [2.429, 8.76, 9.384], [7.954, 4.515, 5.998], [6.445, 6.69, 10.923], [3.749, 8.804, 8.435], [10.024, 2.492, 7.419], [2.183, 3.877, 5.867], [6.506, 3.109, 10.005], [4.959, 3.397, 7.813], [9.162, 1.666, 12.031], [9.419, 3.145, 11.416], [3.728, 3.622, 5.437], [8.817, 10.15, 6.134], [9.662, 0.844, 5.402], [1.021, 2.878, 5.272], [1.15, 9.013, 8.432], [5.948, 2.891, 12.635], [6.524, 6.45, 9.307], [2.187, 6.271, 7.925], [1.826, 1.864, 10.909], [3.338, 2.136, 11.441], [5.723, 0.973, 8.212], [9.453, 8.45, 9.849], [2.584, 10.053, 10.331], [6.803, 7.678, 8.285], [1.872, 5.429, 5.458], [10.202, 9.527, 8.916], [5.679, 7.827, 7.116], [3.707, 1.129, 12.66], [5.149, 3.364, 6.185], [10.038, 2.383, 5.792], [9.385, 9.998, 7.635], [8.171, 4.303, 7.613], [5.798, 0.552, 6.63], [4.25, 2.038, 10.119], [9.48, 3.697, 8.361], [8.848, 3.365, 5.252], [0.041, 0.318, 9.831], [4.233, 8.568, 6.921], [9.116, 8.166, 11.408], [9.284, 3.079, 9.82], [7.244, 10.468, 6.251], [8.555, 5.945, 5.481], [9.135, 7.288, 6.2], [0.328, 3.811, 11.855], [5.397, 2.388, 9.027], [8.223, 7.359, 7.559], [0.26, 7.228, 6.378], [1.817, 6.752, 6.414], [8.934, 8.699, 5.399], [8.611, 0.428, 12.915], [0.837, 1.208, 22.093], [4.787, 4.639, 18.303], [3.431, 2.959, 21.008], [0.0, 8.163, 18.452], [8.679, 6.458, 20.985], [3.629, 2.956, 18.978], [2.315, 4.707, 20.712], [4.152, 6.49, 18.767], [7.56, 4.709, 20.7], [3.049, 1.853, 14.787], [4.802, 2.963, 22.481], [7.244, 9.953, 22.518], [6.096, 1.207, 22.104], [8.911, 10.008, 18.85], [3.432, 6.46, 21.005], [7.68, 3.099, 17.034], [8.677, 9.958, 20.984], [1.988, 2.956, 22.529], [6.546, 4.996, 17.351], [1.037, 2.992, 18.219], [2.883, 6.608, 15.367], [6.096, 4.708, 22.101], [10.046, 2.958, 22.46], [0.841, 4.706, 22.095], [2.557, 10.265, 14.986], [6.016, 10.22, 18.164], [3.268, 4.377, 17.063], [4.841, 1.215, 20.522], [4.842, 8.209, 20.521], [7.245, 6.459, 22.516], [1.987, 6.459, 22.522], [3.541, 9.988, 18.848], [7.561, 8.208, 20.697], [10.088, 1.212, 20.503], [7.3, 9.349, 15.337], [8.819, 2.771, 18.836], [10.089, 8.212, 20.505], [7.407, 3.2, 14.991], [3.92, 8.815, 16.632], [6.098, 8.206, 22.1], [8.017, 6.382, 16.942], [7.244, 2.96, 22.518], [0.84, 8.21, 22.092], [1.104, 6.524, 18.834], [3.43, 9.962, 21.004], [4.8, 9.962, 22.476], [9.13, 8.146, 16.946], [1.986, 9.959, 22.525], [2.185, 10.052, 17.075], [9.009, 6.388, 18.806], [4.701, 1.21, 18.422], [0.802, 5.574, 16.359], [10.047, 6.46, 22.459], [4.801, 6.46, 22.481], [1.231, 1.84, 13.886], [4.852, 8.34, 18.31], [9.647, 0.358, 14.206], [3.507, 8.525, 14.567], [3.172, 1.55, 16.954], [0.153, 4.866, 18.444], [8.678, 2.959, 20.985], [10.158, 1.221, 18.365], [2.313, 1.211, 20.71], [10.089, 4.707, 20.507], [0.503, 0.743, 16.52], [2.316, 8.212, 20.711], [4.839, 4.713, 20.522], [0.935, 10.031, 18.694], [10.045, 9.964, 22.458], [7.56, 1.208, 20.706], [9.172, 4.524, 17.047], [7.679, 9.589, 17.174], [8.534, 5.76, 15.094], [5.689, 8.927, 10.184], [6.38, 2.352, 14.028], [1.827, 5.821, 12.347], [9.997, 5.029, 15.617], [0.605, 0.524, 13.534], [0.858, 3.269, 14.304], [2.57, 3.023, 17.73], [2.543, 5.022, 15.753], [0.808, 10.278, 12.273], [2.258, 3.736, 14.892], [5.961, 2.651, 17.93], [1.618, 6.899, 16.196], [5.084, 9.568, 13.817], [5.061, 1.638, 14.686], [9.728, 0.814, 15.668], [8.58, 1.152, 16.733], [9.993, 3.86, 14.581], [1.285, 8.278, 16.776], [7.093, 0.68, 13.462], [6.548, 9.867, 14.204], [3.094, 3.594, 12.124], [4.915, 0.604, 13.453], [8.473, 4.268, 14.447]]}, "run_times": ["melt and quench of 2 cells with the learned potential PET-MAD, 64 runs (168 atoms): 2,757 to 4,748 s each on 4 vCPUs (AMD EPYC, Intel Xeon).", "r²SCAN relaxation, 128 runs (168 atoms): 110 to 756 s each on 16 vCPUs (AMD EPYC, Intel Xeon).", "HSE06 single point, 4 runs (168 atoms): 396 to 638 s each on 16 vCPUs (AMD EPYC, Intel Xeon)."]}